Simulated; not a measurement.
{"formula": "TaVO5", "space_group": "P4/n", "property": "large polarons", "method": {"name": "r²SCAN, by Fröhlich's model and Feynman's solution of it, from the band masses, the Born charges and the vibrations at Γ", "program": "dft", "known_error": "In our tests on six simple semiconductors and halides, the electrons' coupling lay within 20% of the value that follows from measurements in five (listed by Devreese, arXiv:cond-mat/0004497) and was half of it in CuCl (whose measured phonon we took from memory), and holes, edges of d or f bands and compounds of Pb, Bi or Po weren't tested."}, "notes": ["Spin–orbit coupling is left out. Where an edge is made of the levels of Ta, other than s levels, it can change that carrier's mass severalfold, and the other values change with the mass.", "Masses are in electron masses, at the polar phonons' energy from each band edge, and α is the Fröhlich coupling. The model leaves out short-range forces, which can trap a carrier whatever its α.", "The remaining notes are on the crystal's structure and ground state.", "In our tests on thirteen oxides of pentavalent V, the gap in r²SCAN was from 13% narrower than the measured one to 30% wider, and more often wider."], "structure": {"origin_choice": 2, "cell": {"a": 6.749, "c": 3.989}, "sites": [["Ta", "2c", 0.25, 0.25, 0.2886], ["V", "2a", 0.25, 0.75, 0], ["O", "2c", 0.25, 0.25, 0.7442], ["O", "8g", 0.0417, 0.719, 0.7636]], "relaxed_in": "r²SCAN", "starting_structure": "a calculated one from the Open Quantum Materials Database"}, "values": {"electron_frohlich_coupling": 2.36, "electron_polaron_binding_meV": 196, "electron_polaron_mass_m_e": 2.0, "hole_frohlich_coupling": 3.32, "hole_polaron_binding_meV": 283, "hole_polaron_mass_m_e": null, "mean_longitudinal_polar_phonon_meV": 81}, "ground_state": {"method": "r²SCAN", "program": "dft", "energy_above_hull_meV_per_atom": 26, "magnetic_order": "none"}, "notes_on_the_results": {"notes": ["ε∞ is 4.97 and ε₀ is 22.7, and 1/ε∞ − 1/ε₀, as a mean over directions, is 0.154. The longitudinal polar modes that screen most lie between 36 and 127 meV. One mean stands for them only roughly.", "Electrons, at Γ: the conductivity mass is 1.1, and α uses ⟨√m⟩² = 1.3. Summed over the polar modes, α is 2.36, and with a mean phonon of 80 meV the length √(ħ/2mω) is 6.0 Å. The polaron is bound by 196 meV, and its mass is 2.0. With the band's anisotropy, the coupling adds to the polaron's mass, to first order, as α = 2.99 would in a round band. By direction and band, the masses run from about 0.72 to 9.5 or more, so one mass stands for them only roughly.", "Holes, at R: the conductivity mass is 2.0, and α uses ⟨√m⟩² = 2.6, over 2 bands. Summed over the polar modes, α is 3.32, and with a mean phonon of 82 meV the length √(ħ/2mω) is 4.3 Å. The polaron is bound by 283 meV, and its mass is 6.2. With the band's anisotropy, the coupling adds to the polaron's mass, to first order, as α = 4.73 would in a round band. The bands' mixing, which is left out, would make the polaron heavier. By direction and band, the masses run from about 0.79 to 68 or more, so one mass stands for them only roughly. So heavy a carrier, with so short a length, may really be a small polaron, which this model doesn't describe. Many carriers would lie further from the edge than the band was followed, so the conductivity mass and the polaron's mass are rough. The band is no ellipsoid, and by a rough estimate its warping could change the polaron's mass by over a fifth. So the polaron's mass counts as no value.", "Each band within 0.12 eV of an edge is calculated out to 0.4 Å⁻¹ from it, and interpolated smoothly between the calculated directions. The conductivity mass is from the carriers' mean squared speed in those bands, by Boltzmann's weights. Their kT is set to two fifths of the phonons' energy, so that a parabolic band's current would be carried at that energy.", "For the coupling and the range of masses, a band is taken as a parabola in each direction, which understates α and the polaron's mass where it flattens further out. Where it doesn't reach the phonons' energy, the parabola is fitted where it comes nearest to that, and is rough. In the coupling, a split-off band counts by its Boltzmann factor at 300 K, or is left out if it's over 0.04 eV away and flat in some direction. A polaron's mass is the conductivity mass times the factor that Feynman's whole solution gives for the ellipsoid that best fits its band.", "The remaining notes are on the crystal's structure and ground state.", "The crystal lies 26 meV per atom above another structure of this formula, a measured one (COD 1001386) in space group Pnma."]}, "run_times": {"this_property": ["r²SCAN DFPT Γ-point phonons, permittivity and Born charges with their ground state (14 atoms, 80 k-points, further k-points of its own for the field's response): 52 s on 16 vCPUs (AMD EPYC).", "r²SCAN single point with band energies (14 atoms, 48 k-points, bands at 49 k-points): 12 s on 4 vCPUs (AMD EPYC).", "r²SCAN single point with band energies (14 atoms, 48 k-points, bands at 91 k-points): 7 s on 16 vCPUs (AMD EPYC).", "r²SCAN single point with band energies (14 atoms, 48 k-points, bands at 169 k-points): 25 s on 4 vCPUs (Intel Xeon).", "Together these used 18 vCPU-minutes."]}}